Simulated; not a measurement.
{"formula": "U(BH4)3", "space_group": "Fm-3c", "property": "effective masses", "method": {"name": "r²SCAN without spin–orbit coupling or phonons, as the bare bands' conductivity masses, averaged over each edge's carriers at 300 K", "program": "The DFT code and BoltzTraP2 26.3.1", "known_error": "We have no test on magnets or on bands as narrow as its holes', whose masses depend strongly on the functional, and whose real carriers often hop as small polarons."}, "notes": ["The distance to the next band is the least at one k-point, among the states within 0.1 eV of the edge.", "A density-of-states mass is that of one band with both spins which would hold as many carriers.", "The moments are held in their order, which a real crystal may have lost at 300 K. Another order, even of nearly the same energy, can halve or double a heavy mass.", "In reality an actinide's 5f bands are much changed by spin–orbit coupling and by correlation, which are left out, so the figures for any edge that is made of them are only a rough guide.", "The remaining notes are on the crystal's structure and ground state.", "A partly filled 5f shell has several states in r²SCAN, and a calculation can end in one that is up to 0.1 eV per atom above the lowest, with another gap and another ranking of the magnetic orders.", "The ground state's moments on uranium are the spins alone, without the orbital moments that spin–orbit coupling brings. The real moments on uranium, and their order, may be quite different, or they may vanish.", "r²SCAN puts the filled 5f levels of uranium too high and the empty ones too low, so the real gap may be much wider than r²SCAN's.", "With spin–orbit coupling a gap in r²SCAN is usually too narrow, so it needn't be nearer the real one than the gap without.", "r²SCAN can choose the wrong magnetic order, or give one to a crystal that really has none."], "caution": "Some of these results are doubtful; see the notes after them.", "structure": {"cell": {"a": 11.362}, "sites": [["U", "8b", 0, 0, 0], ["B", "24c", 0.25, 0, 0], ["H", "96i", 0, 0.0898, 0.1897]], "relaxed_in": "r²SCAN", "starting_structure": "a calculated one from the Alexandria database"}, "values": {"electron_mass_mₑ": 0.81, "electron_density_of_states_mass_mₑ": 2.1, "effective_density_of_conduction_states_at_300_K_per_cm3": 7.8e+19, "conduction_bottom_at": "Γ", "distance_to_the_next_conduction_band_of_its_spin_eV": 0.0, "distance_to_the_conduction_bottom_of_the_other_spin_eV": 0.49, "hole_mass_mₑ": 9.9, "hole_density_of_states_mass_mₑ": 12, "effective_density_of_valence_states_at_300_K_per_cm3": 1e+21, "valence_top_at": "X", "distance_to_the_next_valence_band_of_its_spin_eV": 0.0, "distance_to_the_valence_top_of_the_other_spin_eV": "over 3"}, "ground_state": {"method": "r²SCAN", "program": "dft", "energy_above_hull_meV_per_atom": 0, "magnetic_order": "ferromagnetic"}, "notes_on_the_results": {"notes": ["Three bands of one spin meet at the conduction bottom, to within 5 meV.", "The valence band comes within 0.02 eV of its top at Γ too.", "Holes, whose edge lies at X: 9.94 mₑ in all directions. Their band comes within 0.02 eV of that edge at Γ, where the gap counts as direct. Their density-of-states mass, that of one band with both spins which would hold as many carriers as all their valleys do, is 11.7 mₑ. At the edge's own wavevector, the next band of its spin lies 0.10 eV lower. Among the states within 0.1 eV of the edge, that vertical distance falls to zero. The other spin's edge lies about 3.99 eV lower.", "The gap of these bands, 1.38 eV, is well under HSE06's, 2.40, so their edges may be other states than the real ones, or have other shapes.", "The remaining notes are on the crystal's structure and ground state.", "The crystal's relaxation began in space group R-3c with 32 atoms in the primitive cell, and ended within 0.03 Å of the higher symmetry of space group Fm-3c."]}, "run_times": {"this_property": ["r²SCAN single point with band energies, 7 runs (32 atoms, 128 k-points, spin-polarised): from 9 s (bands at 1 k-point) to 41 s (bands at 117 k-points) on 16 vCPUs, summing to 2.6 min.", "BoltzTraP2, band interpolation and Boltzmann transport (32 atoms, 14 bands, 529 irreducible k-points): 11 s on 4 vCPUs (Intel Xeon).", "Together these used 42 vCPU-minutes."]}}